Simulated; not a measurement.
{"formula": "Cu2(PO4)F", "space_group": "C2/c", "property": "a calculation that gave no result", "of": {"calculation": "a search for hops corrected by DFT", "settings": {"ion": "Cu", "by": "interstitial", "directions": 3}}, "method": {"name": "a search for hops corrected by DFT, for the crystal as relaxed in r²SCAN", "program": "UPET 0.3.1, and the DFT code"}, "notes": ["The remaining notes are on the crystal's structure and ground state.", "r²SCAN can choose the wrong magnetic order, or give one to a crystal that really has none."], "caution": "The crystal's structure or ground state is in some doubt; see the notes after the results.", "structure": {"cell": {"a": 12.71, "b": 6.179, "c": 10.051, "beta": 119.2}, "sites": [["Cu", "8f", 0.0618, 0.2422, 0.0026], ["Cu", "8f", 0.1524, 0.3832, 0.3489], ["P", "8f", 0.1717, 0.1082, 0.8013], ["O", "8f", 0.0769, 0.0738, 0.6349], ["O", "8f", 0.137, 0.3046, 0.8679], ["O", "8f", 0.1824, 0.0853, 0.402], ["O", "8f", 0.2041, 0.3466, 0.1889], ["F", "8f", 0.0256, 0.3794, 0.4042]], "relaxed_in": "r²SCAN", "starting_structure": "a measured one from the Crystallography Open Database"}, "ground_state": {"method": "r²SCAN", "program": "dft", "energy_above_hull_meV_per_atom": 0, "magnetic_order": "antiferromagnetic"}, "notes_on_the_results": {"notes": ["No barrier is given for interstitial Cu in all three directions, since DFT didn't settle the saddle in 10 steps from the learned potential's structure. The search ran in the learned potential PET-OMat, in a supercell of 128 atoms that repeats every 11.7 Å, with the crystal's lattice held. The interstitial is made by adding Cu²⁺, against a uniform background charge. As the potential relaxes it in this supercell, without DFT, the interstitial can rest in several forms. Form A is at (0.13, 0.07, 0.52), with 2 O at 1.84 Å and 1 F at 2.17 Å. Form B, which is 0.07 eV higher, is a pair of Cu atoms 2.68 Å apart that share one Cu2 site. Form C, which is 0.08 eV higher, is a pair of Cu atoms 2.48 Å apart that share one Cu1 site. Form D, which is 0.24 eV higher, is at (0.67, 0.26, 0.07), with 3 O at 1.95 to 2.05 Å and 1 F at 2.08 Å. Form E is 0.34 eV higher and F is 0.61 eV higher. In r²SCAN, form B is the lowest, and form C is 0.11 eV higher and form A is 0.21 eV higher. Energies are counted from the interstitial's lowest form, and the potential's values, in the same supercell, are in brackets. Those values, all of the potential's other figures below and the lengths of the hops come from structures that the potential relaxed and DFT didn't. The potential's figures are counted from its own lowest form, which it puts 0.07 eV below the one that is lowest in r²SCAN. The interstitial's hops calculated in r²SCAN are one from form A to form D, of 1.17 Å, with its saddle at 0.56 eV (0.27); one from form B to form A, in which 2 atoms move together, by 2.42 and 0.92 Å, at 0.69 eV (0.37); one from form B to form D, in which 3 atoms move together, by 2.29, 2.10 and 0.92 Å, at 0.85 eV (0.37); one from form C to form C, in which 3 atoms move together, by 2.45, 1.12 and 1.12 Å, at 1.27 eV (0.35). DFT's steps broke off before they had settled the saddle at 1.27 eV and the saddle at 0.85 eV, so each of those energies is only the last step's, and is no result. The potential's own energies, on structures that it relaxed and DFT didn't, give 0.37 eV in this supercell. DFT has no energy for the saddle that limits the path, so none of its figures counts as a value. For such a defect a potential can be much farther from DFT than for a simple ion in a salt. In the supercell the potential has 0.37 eV for the saddle that limits its own easiest path, and on the same structures, with no atom moved, a second potential, MACE-MPA-0, has 0.24 eV.", "The remaining notes are on the crystal's structure and ground state.", "Without a U, the gap in r²SCAN of a compound with moments on an open d shell can be several times too narrow."]}, "run_times": {"this_calculation": ["The learned potential PET-OMat, relaxations and nudged elastic bands for an interstitial's hops, then single points of the smaller cell in MACE-MPA-0 (129 atoms, at least 20 paths, minima and saddles relaxed again with 257 atoms): 41 min on 16 vCPUs (AMD EPYC).", "The learned potential PET-OMat, finite-difference Hessian to precondition DFT's steps, 7 runs (129 atoms): 2.2 to 2.5 min each on 4 vCPUs (AMD EPYC), summing to 17 min.", "r²SCAN single point, 42 runs (129 atoms, 1 k-point, spin-polarised, charged cell): 27 to 56 s each on 16 vCPUs, summing to 25 min.", "Together these used 19 vCPU-hours."]}}